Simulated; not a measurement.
{"formula": "K3Cr2UTe6", "space_group": "C2/m", "property": "band gap", "method": {"name": "HSE06, without phonons or spin–orbit coupling", "program": "dft", "known_error": "We have no test on such magnets, and in our tests on four magnetic dioxides of actinides HSE06 missed the measured gap by 0.3 eV on average."}, "notes": ["The least direct gap is taken within one spin.", "Spin–orbit coupling, which is left out, splits the 5f bands of uranium, and may change this gap markedly.", "HSE06's band edges were sought on its k-mesh, at points where the ground state's bands lie at or near their edges, and where its own levels pointed to a narrower gap. So a place that symmetry doesn't fix is usually taken from those bands, and is only rough.", "HSE06 can open a false gap in a magnetic chalcogenide, pnictide or intermetallic compound of V, Cr, Fe, Co or Ni that is really a metal, or make a real gap far too wide: in one of our tests three times the measured one.", "HSE06 with spin–orbit coupling isn't set up here for magnets.", "Coordinates of k are in the reciprocal axes of the conventional cell.", "The remaining notes are on the crystal's structure and ground state.", "A partly filled 5f shell has several states in r²SCAN, and a calculation can end in one that is up to 0.1 eV per atom above the lowest, with another gap and another ranking of the magnetic orders. In our tests, r²SCAN's volumes for metals with moments on uranium ran from 4% too small to 7% too large.", "r²SCAN+rVV10 can choose the wrong magnetic order, or give one to a crystal that really has none."], "caution": "The crystal's structure or ground state is in some doubt; see the notes after the results.", "values": {"band_gap_eV": 0.41, "gap_type": "indirect", "valence_top_at": "Γ", "conduction_bottom_at": "zone-boundary point k = (0.5, 0.5, 0)", "least_direct_gap_eV": 0.67, "least_direct_gap_at": "near k = (0, 0.44, 0)", "band_gap_with_spin_orbit_eV": null}, "structure": {"cell": {"a": 7.346, "b": 12.715, "c": 8.479, "beta": 106.97}, "sites": [["K", "2a", 0, 0, 0], ["K", "4g", 0, 0.3427, 0], ["Cr", "4h", 0, 0.1673, 0.5], ["U", "2d", 0, 0.5, 0.5], ["Te", "4i", 0.2051, 0, 0.6945], ["Te", "8j", 0.2463, 0.3199, 0.6976]], "relaxed_in": "r²SCAN+rVV10", "starting_structure": "a calculated one from the Alexandria database"}, "ground_state": {"method": "r²SCAN+rVV10", "program": "dft", "energy_above_hull_meV_per_atom": 29, "band_gap_eV": 0.05, "band_gap_with_spin_orbit_eV": 0.0, "magnetic_order": "ferromagnetic", "kind_of_order_is_decided_in_this_method": false}, "notes_on_the_results": {"notes": ["Both edges belong to the majority spin.", "The remaining notes are on the crystal's structure and ground state.", "The ground state's moments on uranium are the spins alone, without the orbital moments that spin–orbit coupling brings. The real moments on uranium, and their order, may be quite different, and in many such metals they vanish.", "The magnetic order is undecided, since the lowest states are too close to rank with confidence.", "The gap depends on the order: in r²SCAN+rVV10 and on the same k-points, another state, with opposed spins and no net moment, has a gap of 0.23 eV.", "Calculated moments can open a gap as narrow as this crystal's in one that is really a metal, as r²SCAN's do in TaSe₂, though a real gap may also be wider."]}, "run_times": {"this_property": ["HSE06 single point with band energies, 4 runs (12 atoms, 3×3×3 k-mesh, spin-polarised): from 8.1 min (bands at 9 k-points) to 13 min (bands at 16 k-points) on 16 vCPUs (Intel Xeon), summing to 43 min.", "PBEsol+U single point, 6 runs (12 atoms, 8 k-points, spin-polarised): 29 to 65 s each on 4 vCPUs (Intel Xeon), summing to 5.2 min.", "PBEsol+U search for the lowest filling of the orbitals (12 atoms, 8 k-points, spin-polarised, light settings): 66 s on 4 vCPUs (Intel Xeon).", "Together these used 12 vCPU-hours."]}}